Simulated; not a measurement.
{"formula": "Fe2SiO4", "space_group": "Pnma", "property": "relaxed structure and ground state", "method": {"name": "PBE0", "program": "dft", "in_general": "The crystal is relaxed with density functional theory in a plane-wave PAW code, using PBE0, a hybrid functional with a quarter of exact exchange, with spin. DFT starts from a learned potential's guess (PET-MAD or PET-OMat) where that lies near the starting structure, and from the starting structure too where the guess goes far. A few collinear magnetic orders are tried wherever a moment survives, and the relaxation keeps the starting symmetry unless such an order lowers it. All this is at 0 K, for perfectly ordered crystals, without zero-point energy, spin–orbit coupling, a Hubbard U or long-range dispersion forces. Here r²SCAN relaxes each crystal first and searches its magnetic orders. PBE0 then relaxes it again on a coarser k-mesh, and its energy is corrected to the usual mesh by the change that r²SCAN shows between the two. In HSE06, where we tested it, that leaves an error of about 2 meV per atom in an insulator, and up to 20 in a metal. Where both functionals give a crystal no moments and a gap of over 0.15 eV, and r²SCAN shows that the coarser mesh displaces its structure, that is corrected in the same way."}, "values": {"volume_Å3_per_atom": 10.98, "density_g_per_cm3": 4.4, "formation_energy_eV_per_atom": -2.169, "band_gap_eV": 3.92, "least_direct_gap_eV": 4.0, "magnetic_order": "antiferromagnetic", "net_spin_moment_μB_per_formula_unit": 0.0, "largest_atomic_spin_moment_μB": 3.49}, "structure": {"cell": {"a": 10.492, "b": 6.08, "c": 4.821}, "sites": [["Fe", "4a", 0, 0, 0], ["Fe", "4c", 0.2194, 0.25, 0.4855], ["Si", "4c", 0.4028, 0.25, 0.9304], ["O", "4c", 0.0464, 0.25, 0.7096], ["O", "4c", 0.4089, 0.25, 0.2674], ["O", "8d", 0.1656, 0.5357, 0.2905]], "relaxed_in": "PBE0", "starting_structure": "a measured one from the Crystallography Open Database", "before_relaxation": {"space_group": "Pnma", "cell": {"a": 10.471, "b": 6.086, "c": 4.818}, "sites": [["Fe", "4a", 0, 0, 0], ["Fe", "4c", 0.22, 0.25, 0.4853], ["Si", "4c", 0.4025, 0.25, 0.9292], ["O", "4c", 0.0471, 0.25, 0.7076], ["O", "4c", 0.4072, 0.25, 0.2687], ["O", "8d", 0.1637, 0.5383, 0.2884]]}}, "measured": ["Measured at 293 K: a = 10.471 Å, b = 6.086 Å and c = 4.818 Å (Smyth, American Mineralogist 60, 1092, 1975; COD 9000469). The relaxed volume is 0.2% larger. In the measured cell, the relaxed fractional coordinates put every atom within 0.03 Å of its measured place."], "notes_on_the_results": {"notes": ["Relaxed Fe₂SiO₄: space group Pnma, 28 atoms in the primitive cell, 10.98 Å³ per atom, 4.40 g/cm³", "Neighbours: Fe1 has 6 O (4 at 2.12 and 2 at 2.24 Å) [FeO₆ octahedron, angles 72 to 108°]. Fe2 has 6 O at 2.05 to 2.31 Å [FeO₆ octahedron, uneven bonds, angles 69 to 115°]. Si has 4 O (3 at 1.63 and 1 at 1.65 Å) [SiO₄ tetrahedron, angles 103 to 115°]. O1 has 1 Si at 1.65 Å and 3 Fe (1 at 2.11 and 2 at 2.12 Å). O2 has 1 Si at 1.63 Å and 3 Fe (2 at 2.12 and 1 at 2.25 Å). O3 has 1 Si at 1.63 Å and 3 Fe (1 at 2.05, 1 at 2.24 and 1 at 2.31 Å). The shortest Fe–Si distance is 2.77 Å, Fe–Fe 3.04 Å and Si–Si 3.72 Å.", "Formation energy: −2.169 eV per atom, from ferromagnetic bcc Fe (space group Im-3m), Si (space group Fd-3m) and O₂ molecules.", "Magnetism: antiferromagnetic, with no net moment. Spins are parallel out to 3.31 Å, and opposed in all of the Fe1–Fe2 pairs at 3.62 Å and in all at 3.71 Å. The spins form alternating (001) layers, 2.4 Å apart. The moments within atomic spheres, whose radii are about 0.4 of each atom's shortest bond and so grow with it, are Fe1 ±3.49, Fe2 ±3.45, O1 ±0.04, O2 ±0.09 μB. r²SCAN searched the magnetic orders from 38 collinear starts, and its best with opposed spins was then relaxed in PBE0, as were parallel spins. In PBE0 it lies 16.2 meV per Fe below them, which is too little to rank them. The hybrid's coarser k-mesh shifts r²SCAN's own difference between the two by 53 meV per Fe, and may shift the hybrid's by much of that. So that difference isn't given as the energy between orders. In r²SCAN itself, the best order with opposed spins lies 24 meV per Fe below parallel spins.", "r²SCAN had relaxed the crystal to 10.85 Å³ per atom.", "Band gap (PBE0): 3.92 eV, indirect, from the zone-boundary point k = (0, 0, 0.5) to Γ. The least direct gap is 4.00 eV, at Γ. On this structure r²SCAN's gap is 0.19 eV, and its least direct gap is 0.21 eV. Here k is in the reciprocal axes of the conventional cell."]}, "run_times": {"this_calculation": ["The learned potential PET-OMat, first guess at the structure, which DFT may not use (28 atoms): 15 s on 4 vCPUs (AMD EPYC).", "r²SCAN single point, 8 runs (28 atoms): from 13 s (40 k-points, light settings) to 84 s (40 k-points, spin-polarised, light settings) on 4 vCPUs, summing to 8.2 min.", "r²SCAN single point, 39 runs (spin-polarised): from 12 s (28 atoms, 40 k-points, light settings) to 5.0 min (28 atoms, 120 k-points) on 16 vCPUs, summing to 27 min.", "r²SCAN single point (28 atoms, 120 k-points, spin-polarised): 1.8 min on 32 vCPUs (Intel Xeon).", "r²SCAN relaxation, 2 runs (28 atoms, 72 k-points, spin-polarised): 2.5 min (7 steps) and 2.8 min (6 steps) on 16 vCPUs.", "r²SCAN relaxation (28 atoms, 72 k-points, spin-polarised, 9 steps): 9.7 min on 32 vCPUs (AMD EPYC).", "r²SCAN relaxation, with its SCF unconverged (28 atoms, 72 k-points, spin-polarised): 2.0 min on 16 vCPUs (AMD EPYC).", "PBE0 single point, 5 runs (28 atoms, spin-polarised): from 5.6 min to 65 min (both of those: 32 k-points) on 16 vCPUs, summing to 2.0 h.", "PBEsol+U single point, 4 runs (28 atoms, 8 k-points, spin-polarised): 13 to 26 s each on 4 vCPUs (AMD EPYC), summing to 77 s.", "PBEsol+U search for the lowest filling of the orbitals, 2 runs (28 atoms, 8 k-points, spin-polarised, light settings): 40 to 87 s each on 4 vCPUs (AMD EPYC).", "PBE0 relaxation, 2 runs (28 atoms, 32 k-points, spin-polarised, 6 steps): 35 to 36 min each on 16 vCPUs (AMD EPYC).", "r²SCAN single point with band energies, 3 runs (28 atoms, 120 k-points, spin-polarised): from 94 s (bands at 149 k-points) to 5.8 min (bands at 20 k-points) on 16 vCPUs (AMD EPYC), summing to 12 min.", "PBE0 single point with band energies (28 atoms, 30 k-points, bands at 1 k-point, spin-polarised): 8.4 min on 16 vCPUs (AMD EPYC).", "Together these used 72 vCPU-hours."]}}